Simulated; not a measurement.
{"molecule": "CHBr2", "what": "The cross section and rate for the ionisation of dibromomethyl radical by electrons, with its polarisability, in the gas", "formula": "CHBr2", "about": "Each species is calculated as one molecule in vacuum, in its lowest form found. Molecules are chosen to fill series, and some have never been made.", "series": ["The ions of MHBr2, in the gas", "The ions of CBr2X, in the gas", "The ions of CHX2, in the gas", "The ions of CHₙBr2, in the gas", "The ions of CH₃₋ₙBrₙ, in the gas", "The ions of CHBrₙ, in the gas"], "method": {"structure": "The lowest form found of the neutral, a doublet, from starts that the learned potential OrbMol-v2 proposed. It was relaxed in ωB97X-D3(BJ), in PySCF.", "cross_section": "The binary-encounter-Bethe (BEB) model of Kim and Rudd (Phys. Rev. A 50, 3954), a formula with no fitted constant, on the binding and kinetic energies of Hartree–Fock orbitals from PySCF 2.15.1. Those are in def2-TZVP. The level with the largest share (91%) of the orbital that ωB97X-D3(BJ)'s ion lacks is moved to ωB97M-V's vertical ionisation energy, as is any that lies above that, and the others keep Hartree–Fock's energies, which are often too deep. The rates depend strongly on those levels, so they're rougher than the peak. It's the total over all the ions that a collision gives, but leaves out excitation followed by autoionisation. Orbitals of like energies are listed together. Atoms beyond Ne have that basis uncontracted, and SBKJC core potentials, after Huo and Kim (Chem. Phys. Lett. 319, 576). Ionisation from those cores is left out.", "on_G₀W₀'s_levels": "The same sum, on ωB97X-D3(BJ)'s orbitals in that basis, with their binding energies from PySCF's G₀W₀ (density-fitted, by analytic continuation), and with no level moved. Each estimates a band of the photoelectron spectrum, without spin–orbit coupling, though beyond about 20 eV a real band often breaks up into satellites. Levels that DFT puts deeper than 40 eV only keep DFT's energies, and are marked so. A level's make-up is Löwdin's, in the free atoms' orbitals. Each spin has levels of its own, which only roughly stand for the ion's multiplets.", "dipole_and_polarisability": "ωB97M-V without its VV10 term, in PySCF, with all electrons in x2c-TZVPPall and diffuse functions. The polarisability is the electronic part alone, from the dipole in small static fields."}, "checks_against_measurements": ["On 13 measured peak cross sections of main-group molecules (etchants, CO2 and halides of Si, Ga, Ge and Sn), BEB on Hartree–Fock's levels is off by a mean of 1.54 Å² (20.6%), and it misses the limits that were set beforehand (20% in values, 50% in their differences, and 85% of those with the right sign). Its mean signed error is -9.8%, and its largest is 3.71 Å². Its differences between related molecules are 38% off, and 10 of the 11 that are clearly not zero have the right sign. On those 13, BEB on G₀W₀'s levels is off by 22.7%, and misses the limits too. On 7 more (alcohols, oxides of nitrogen and C2H2), which are too few to judge, the two are off by 12.5% and 20.6%, or 16.1% and 19.5% with a rough value for SiMe4.", "The rates, and the cross sections away from the peak, aren't checked.", "On 240 measured photoelectron bands up to 20 eV, of 50 small closed-shell molecules with no metal (matched in order), G₀W₀ is off by a mean of 0.24 eV (1.6%) and at most 1.0 eV, which passes the limit of 3% that was set beforehand. On 58 measured first bands of closed shells, many with heavy atoms, G₀W₀ is off by a mean of 0.15 eV (1.3%) and at most 0.5 eV, which passes the limit of 3% that was set beforehand. Radicals' aren't checked.", "On 16 measured polarisabilities (of hydrides, halides, three metallocenes and OsO4), ωB97M-V is off by a mean of 0.31 Å³ (3.6%), which passes the limit of 6% that was set beforehand, as do its trends. It had no case like this one, so this counts as unchecked."], "vertical_ionisation_energy_eV": {"ωB97M-V": 8.29, "PBE0-D3(BJ)": 8.37, "r²SCAN-D4": 8.33, "B2GP-PLYP-D3(BJ)": 8.25, "CCSD(T)": 8.27}, "Hartree–Fock_orbitals_[binding_eV,kinetic_eV,electrons]": [[9.6, 29.1, 1, "moved to the ionisation energy"], [11.3, 19.5, 3], [11.9, 19.5, 3], [12.7, 17.0, 1], [14.9, 23.3, 1], [15.3, 24.2, 2], [16.5, 23.4, 1], [17.1, 25.1, 1], [21.9, 29.4, 1], [23.6, 29.9, 1], [28.7, 14.7, 2], [30.6, 17.4, 1], [31.4, 21.2, 1], [308.5, 436.1, 2]], "BEB_cross_section_Å²": {"10 eV": 0.19, "12 eV": 0.543, "15 eV": 1.99, "20 eV": 4.45, "30 eV": 7.52, "50 eV": 9.76, "70 eV": 10.0, "100 eV": 9.44, "200 eV": 7.15, "500 eV": 4.04, "1000 eV": 2.41}, "its_peak": {"eV": 65, "Å²": 10.0}, "BEB_rate_coefficient_for_Maxwellian_electrons_m³_per_s": {"kT = 2 eV": {"value": 3.7e-16, "with_the_methods'_highest_and_lowest_ionisation_energies": [3.6e-16, 3.7e-16]}, "kT = 3 eV": {"value": 2.7e-15, "with_the_methods'_highest_and_lowest_ionisation_energies": [2.7e-15, 2.7e-15]}, "kT = 5 eV": {"value": 1.6e-14, "with_the_methods'_highest_and_lowest_ionisation_energies": [1.6e-14, 1.6e-14]}, "kT = 10 eV": {"value": 7.8e-14, "with_the_methods'_highest_and_lowest_ionisation_energies": [7.7e-14, 7.8e-14]}}, "on_G₀W₀'s_levels": {"G₀W₀_levels_[binding_eV,kinetic_eV,electrons,make-up]": [[8.5, 31.4, 1, "49% Br 4p, 48% C 2p"], [10.9, 19.6, 3, "100% Br 4p"], [11.4, 19.8, 3, "95% Br 4p"], [12.4, 17.7, 1, "77% Br 4p, 22% C 2p"], [13.5, 21.5, 1, "53% Br 4p, 45% C 2p"], [14.5, 24.4, 2, "62% Br 4p, 28% C 2p"], [15.7, 24.3, 2, "42% C 2p, 36% Br 4p"], [20.0, 30.8, 1, "31% C 2s, 23% Br 4s"], [20.8, 31.4, 1, "31% C 2s, 27% Br 4s"], [24.9, 15.0, 2, "81% Br 4s"], [26.8, 18.9, 2, "62% Br 4s, 25% C 2s"], [282.4, 435.7, 2, "100% C 1s", "DFT's"]], "BEB_cross_section_Å²": {"10 eV": 0.149, "12 eV": 0.666, "15 eV": 2.29, "20 eV": 4.97, "30 eV": 8.33, "50 eV": 10.7, "70 eV": 10.9, "100 eV": 10.2, "200 eV": 7.68, "500 eV": 4.32, "1000 eV": 2.57}, "its_peak": {"eV": 63, "Å²": 10.9}, "BEB_rate_coefficient_for_Maxwellian_electrons_m³_per_s": {"kT = 2 eV": 3.9e-16, "kT = 3 eV": 3e-15, "kT = 5 eV": 1.8e-14, "kT = 10 eV": 8.6e-14}, "agreement": "Its first level, at 8.51 eV, is 2% above ωB97M-V's vertical ionisation energy without its spin–orbit shift. Its peak is 9% above that on Hartree–Fock's levels, and its rate at kT = 3 eV is 11% above theirs."}, "in_ωB97M-V": {"dipole_moment_D": 0.7, "mean_polarisability_Å³": 8.49}, "atoms_in_ωB97X-D3(BJ)_Å": "C 0.000 0.000 0.000; H 0.541 -0.629 -0.691; Br 0.274 1.821 -0.101; Br -0.582 -0.759 1.577", "run_times": ["ωB97X-D3(BJ) relaxations of a neutral species, with its vibrations, and its single points in four functionals and with spin–orbit coupling, and its ions at that structure, its Hartree–Fock orbitals and its dipole in small fields, in PySCF (4 atoms): 174 s on 4 vCPUs (Intel Xeon).", "ωB97X-D3(BJ) single points of a neutral and its cation, with the neutral's Hartree–Fock orbitals and G0W0 levels, in PySCF (4 atoms): 44 s on 4 vCPUs (Intel Xeon)."]}